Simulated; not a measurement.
{"formula": "Mg3Ag4", "space_group": "I4/mmm", "property": "surface energy and work function", "of": {"face": "(1 0 1)", "termination": "Ag, with Ag at 0.46 Å and Mg at 0.93 Å beneath it as cut"}, "method": {"name": "r²SCAN on a slab", "program": "dft", "known_error": "In our r²SCAN tests, work functions were 0.2 eV too low on average and up to 0.7 (37 faces of 16 crystals), and five elements' mean surface energies within 21% of measurement; compounds' are untested."}, "notes": ["The surface stress is rough: in our test on one face of a metal, it went from 0.8 to 1.9 N/m with the mesh and the thickness.", "The cut breaks 31.5 Mg–Ag (2.83 to 2.87 Å), 18.3 Ag–Ag (2.85 to 3.32 Å) and 7.9 Mg–Mg (3.32 Å) bonds per nm², for the two new faces together.", "The slab is bare and stoichiometric. A learned potential (PET-OMat) chose its cut and starting positions, from which r²SCAN relaxed it. A reconstruction may have been missed, and no other thickness was tried."], "values": {"surface_energy_J_per_m2": 1.09, "work_function_eV": 3.92, "tensile_surface_stress_averaged_over_directions_N_per_m": 1.2, "outer_atoms_move_out_from_slab_middle_A": {"Ag": -0.19}}, "structure": {"cell": {"a": 3.315, "c": 22.775}, "sites": [["Mg", "2a", 0, 0, 0], ["Mg", "4e", 0, 0, 0.1445], ["Ag", "4e", 0, 0, 0.2857], ["Ag", "4e", 0, 0, 0.4276]], "relaxed_in": "r²SCAN", "starting_structure": "a calculated one from the Alexandria database", "slab": {"atoms": 28, "thickness_A": 13.1, "surface_cell": {"a": 3.32, "b": 11.63, "gamma": 98.2}}}, "ground_state": {"method": "r²SCAN", "program": "dft", "energy_above_hull_meV_per_atom": 9, "magnetic_order": "none"}, "notes_on_the_results": {"notes": ["Another cut of this face gives 1.12 J/m²."]}, "run_times": {"this_property": ["The learned potential PET-OMat, first guess at the structure, which DFT may not use (7 atoms): 11 s on 4 vCPUs (AMD EPYC).", "The learned potential PET-OMat, screening and relaxations of candidate slabs, 3 runs (at most 112 atoms): from 14 s (1 face) to 2.8 min (14 faces) on 16 vCPUs, summing to 3.8 min.", "r²SCAN relaxation in a fixed cell, 3 runs (cell with vacuum): from 66 s (35 atoms, 32 k-points, 5 steps) to 2.0 min (56 atoms, 22 k-points, 4 steps) on 16 vCPUs (Intel Xeon), summing to 4.3 min.", "r²SCAN relaxation in a fixed cell (7 atoms, 121 k-points, cell with vacuum, 5 steps): 29 s on 4 vCPUs (Intel Xeon).", "r²SCAN single point, 4 runs: from 17 s (14 atoms, 1,020 k-points) to 86 s (35 atoms, 60 k-points, cell with vacuum) on 16 vCPUs, summing to 3.7 min.", "r²SCAN single point, 4 runs (7 atoms): from 24 s (289 k-points, cell with vacuum) to 2.6 min (1,700 k-points) on 4 vCPUs (Intel Xeon), summing to 7.0 min.", "Together these used 3.7 vCPU-hours.", "These runs were for 4 cuts of its faces together."]}}